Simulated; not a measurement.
{"formula": "Na3Li3Fe2F12", "space_group": "Ia-3d", "property": "magnetic ground state among collinear orders", "method": {"name": "r²SCAN+U (U = 2.5 eV on Fe)", "program": "dft", "known_error": "On oxides and halides with a U in our tests, it told rightly whether a magnet has a net moment or is an antiferromagnet in 158 of 184, missed measured ordered moments by 0.3 μB on average, and gave an order to 10 of 11 that really have none. Its competing phases and elements may have used any of our builds. Put on one zero, their energies agreed within 0.13 meV per atom in nine of ten, but about one magnetic run in fifty ended in another state."}, "notes": ["The moments are spins alone, and a site's is that within a sphere whose radius is about 0.4 of its atom's shortest bond.", "In our tests on five chlorides and bromides, the gap in r²SCAN with a U was up to 1.5 eV too narrow. We have tested no fluoride, whose gap may be several eV too narrow."], "caution": "Some of these results are doubtful; see the notes after them.", "values": {"magnetic_order": "antiferromagnetic", "kind_of_order_is_decided_in_this_method": false, "net_moment_μB_per_formula_unit": 0.0, "site_moments_μB": {"Fe": [4.1, -4.1], "F": [0.09, -0.09]}, "list_of_orders": [{"order": "the ground state's order (spins opposed in half of the Fe–Fe pairs at 5.33 Å and 2/3 at 6.15 Å)", "energy_meV_per_magnetic_atom": -0.8}, {"order": "spins opposed in 5/8 of the Fe–Fe pairs at 5.33 Å and half at 6.15 Å", "energy_meV_per_magnetic_atom": -0.7}, {"order": "spins opposed in half of the Fe–Fe pairs at 5.33 Å and 7/12 at 6.15 Å", "energy_meV_per_magnetic_atom": -0.6}, {"order": "spins opposed in half of the Fe–Fe pairs at 5.33 Å and all at 6.15 Å", "energy_meV_per_magnetic_atom": -0.5}, {"order": "spins opposed in all of the Fe–Fe pairs at 5.33 Å and none at 6.15 Å", "energy_meV_per_magnetic_atom": -0.4}, {"order": "parallel spins", "energy_meV_per_magnetic_atom": 0}]}, "structure": {"cell": {"a": 12.309}, "sites": [["Na", "24c", 0.125, 0, 0.25], ["Li", "24d", 0.375, 0, 0.25], ["Fe", "16a", 0, 0, 0], ["F", "96h", 0.0303, 0.0505, 0.6464]], "relaxed_in": "r²SCAN+U (U = 2.5 eV on Fe)", "starting_structure": "a measured one from the Crystallography Open Database"}, "ground_state": {"method": "r²SCAN+U", "program": "dft", "energy_above_hull_meV_per_atom": 0}, "notes_on_the_results": {"notes": ["By their coarse meshes of k-points, the list's energies can be several meV off.", "The lowest orders that were compared lie within 1 meV per magnetic atom of each other, so in this method the crystal would order only below about 10 K, if at all, unless other pairs of spins couple more strongly.", "The magnetic order is undecided, since the lowest states are too close to rank with confidence. One of them has a net moment of 2.5 μB per formula unit, and the values are for another. Spins are opposed in half of the Fe–Fe pairs at 5.33 Å and in 2/3 at 6.15 Å.", "This is the lowest state found from 16 collinear starts. The list's distances and energies, per Fe, are from rougher runs with fewer k-points, on the structure relaxed from parallel spins. With the full k-points, and relaxed only where that promised a gain, this state lies 0.8 meV per Fe below parallel spins. Relaxing this order promised next to no gain, so its structure is the one to which the parallel start relaxed. The gap depends on the order: in r²SCAN+U and on the same k-points, another state, with a net moment of 2.5 μB per formula unit, has a gap that is 0.09 eV narrower. The list leaves out further states, from −0.4 up."]}}